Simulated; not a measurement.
{"material": "amorphous Ti₆₈Ta₃₂ oxide", "family": "optical oxide films and glasses", "design": {"base": "Ti", "second": "Ta", "second_percent": 32, "third": null, "third_percent": 0, "fourth": null, "fourth_percent": 0}, "nominal_atomic_percent": {"O": 68.35, "Ta": 10.13, "Ti": 21.52}, "method": "One cell of this glass, which learned potentials quenched from the melt and DFT then relaxed. One cell's values scatter about the glass's. Springs kept the hot anions from pairing. So fast a quench leaves more disorder than a real glass has, and the composition may really crystallise or unmix. VASP then calculated the cells in r²SCAN+rVV10 at one k-point, without spin. A cell counts as relaxed if no force is over 0.15 eV/Å. A learned potential proposes how the ions follow a strain or a field, and directions in which it slides are pinned. That can leave one cell's modulus a fifth too high. The moduli are Voigt's averages, an upper bound. Neighbours are counted within 1.32 times the cation's usual distance to its three nearest anions, and their means are over the cations. The mean bond length averages each kind of bond's median. The formation energy is from the elements' crystals and molecules, whose runs had their own cutoff and k-meshes, with no correction. The electrons' responses are plain r²SCAN's. The spectrum is of independent electrons on a finer mesh, with the empty bands raised by HSE06's shift. Tauc's line is fitted where α is 30,000 to 200,000 per cm, and no gap is given where it ends well below the cells' lowest transitions. The index is at 633 nm, from ε∞ in a finite field, with that spectrum's dispersion.", "check_against_measurements": {"summary": "Against measurements on dense films and bulk glasses of oxides and oxynitrides, this method's mean error, and its root-mean-square error in a change, were: density 1% low and 5% (45 cases); Young's modulus 18% low and 21% (29 cases); index 1% high and 3% (34 cases); dielectric constant κ 3% low and 37% (76 cases); Tauc gap 13% low and 23% (31 cases, and 1 with no value). Over amorphous materials of all sorts, they were 1% high and 2% for 50 bond lengths, and 1% high and 13% for 53 coordination numbers. No formation energy or thermal conductivity was compared.", "properties": {"density": {"bar": "met", "least_change_taken_as_resolved": "12%"}, "Young's modulus": {"bar": "missed, with an error in a change of 21% (23% among films), against a bar of 11% and 64% for predicting no change", "least_change_taken_as_resolved": "26%"}, "refractive index": {"bar": "missed, with an error in a change of 4.1% among films, against a bar of 3.5% and 19% for predicting no change", "least_change_taken_as_resolved": "7%"}, "dielectric constant κ": {"bar": "missed, with an error in a change of 37% (45% among films), against a bar of 15% and 90% for predicting no change", "least_change_taken_as_resolved": "57%"}, "Tauc gap": {"bar": "missed, with an error in a change of 23%, against a bar of 9% and 39% for predicting no change", "least_change_taken_as_resolved": "26%"}, "mean bond length": {"bar": "missed, with an error in a change of 2.7% among films, against a bar of 2% and 22% for predicting no change", "least_change_taken_as_resolved": "4%"}, "mean coordination number": {"bar": "missed, with an error in a change of 13% (15% among films), against a bar of 10% and 69% for predicting no change", "least_change_taken_as_resolved": "17%"}}}, "atoms_in_the_cell": {"O": 67, "Ta": 10, "Ti": 21}, "density_g_per_cm3": 5.568, "youngs_modulus_gpa": 99.764, "mean_coordination": 5.548, "mean_bond_length_angstrom": 1.946, "formation_energy_ev_per_atom": -3.19, "static_dielectric_constant": 28.738, "refractive_index": 2.338, "tauc_gap_ev": 4.077, "bulk_modulus_gpa": 83.856, "shear_modulus_gpa": 38.32, "electronic_dielectric_constant": 5.168, "hse06_gap_between_levels_at_gamma_ev": 4.169, "failures": [], "structure_from_the_learned_potential": {"cubic_cell_side_angstrom": 10.487, "positions_angstrom": {"O": [[1.671, 8.366, 3.961], [10.096, 5.401, 8.184], [7.154, 10.316, 2.236], [8.737, 1.692, 3.633], [7.405, 0.518, 8.529], [7.041, 0.341, 5.273], [7.985, 8.459, 0.645], [5.858, 9.706, 9.964], [8.964, 2.245, 6.483], [0.6, 10.273, 5.192], [3.559, 4.79, 9.846], [4.656, 10.14, 4.316], [2.833, 5.824, 6.24], [2.483, 2.732, 0.172], [9.316, 10.27, 7.088], [5.246, 2.266, 9.472], [0.63, 6.126, 4.785], [5.608, 7.274, 6.178], [1.662, 3.44, 2.417], [9.372, 10.347, 9.721], [9.31, 8.92, 3.89], [6.992, 3.633, 4.78], [0.223, 7.829, 6.521], [5.252, 9.855, 7.128], [8.271, 3.041, 8.881], [4.28, 3.891, 1.869], [8.184, 6.124, 5.56], [1.522, 0.755, 2.836], [4.865, 4.677, 7.342], [5.766, 6.906, 0.783], [6.748, 4.137, 2.172], [3.378, 8.975, 9.899], [0.888, 1.048, 7.592], [6.18, 4.354, 10.192], [1.834, 6.665, 8.409], [4.268, 8.903, 2.029], [4.194, 7.09, 8.529], [3.597, 7.028, 4.192], [1.745, 5.833, 2.541], [5.645, 1.946, 3.211], [1.004, 9.036, 8.729], [6.501, 7.716, 8.781], [3.345, 0.81, 8.175], [4.027, 4.027, 4.807], [6.493, 8.436, 3.68], [1.464, 0.548, 10.418], [9.348, 4.466, 3.419], [1.149, 3.538, 5.153], [3.242, 6.61, 0.939], [8.741, 7.879, 8.257], [10.007, 2.259, 1.237], [7.316, 1.959, 0.865], [4.619, 1.02, 1.233], [7.707, 8.537, 6.064], [0.843, 4.739, 0.124], [7.934, 6.563, 2.543], [2.908, 1.56, 5.632], [2.449, 3.479, 7.805], [10.401, 7.576, 10.321], [6.108, 2.255, 7.127], [8.626, 5.355, 0.076], [1.452, 8.796, 1.671], [9.826, 10.12, 1.753], [2.675, 8.894, 6.544], [0.141, 2.532, 9.14], [7.287, 5.236, 7.803], [5.823, 5.618, 4.014]], "Ta": [[2.9, 7.709, 2.432], [7.048, 5.603, 1.024], [2.561, 4.696, 1.02], [9.8, 4.253, 9.557], [0.66, 4.614, 3.683], [5.573, 2.629, 0.844], [7.661, 9.181, 9.467], [9.283, 1.41, 8.152], [5.939, 9.29, 5.454], [0.406, 9.421, 0.104]], "Ti": [[1.794, 7.27, 5.531], [2.727, 3.311, 5.969], [7.752, 1.988, 5.154], [7.765, 5.329, 4.11], [2.129, 1.871, 8.959], [2.747, 8.326, 8.363], [4.968, 8.025, 10.013], [3.361, 5.349, 8.208], [7.316, 6.934, 7.181], [7.917, 8.567, 2.644], [5.292, 10.442, 2.595], [8.624, 1.206, 1.919], [5.385, 3.656, 3.581], [4.587, 5.969, 5.33], [9.504, 9.062, 5.861], [6.319, 3.796, 8.322], [1.99, 0.219, 6.41], [0.58, 9.771, 3.319], [1.274, 1.85, 1.407], [0.026, 7.257, 8.528], [5.54, 0.882, 8.172]]}}, "structure_relaxed_by_dft": {"cubic_cell_side_angstrom": 10.504, "positions_angstrom": {"O": [[1.682, 8.39, 3.958], [10.075, 5.41, 8.186], [7.149, 10.325, 2.219], [8.834, 1.613, 3.616], [7.436, 0.524, 8.561], [7.061, 0.372, 5.28], [7.988, 8.449, 0.64], [5.858, 9.738, 9.974], [9.012, 2.242, 6.495], [0.534, 10.292, 5.15], [3.576, 4.788, 9.859], [4.697, 10.179, 4.278], [2.863, 5.933, 6.278], [2.488, 2.738, 0.163], [9.36, 10.286, 7.1], [5.362, 2.334, 9.518], [0.646, 6.1, 4.811], [5.594, 7.33, 6.196], [1.654, 3.43, 2.404], [9.399, 10.363, 9.746], [9.311, 8.91, 3.894], [7.034, 3.582, 4.76], [0.211, 7.846, 6.516], [5.26, 9.922, 7.13], [8.253, 3.068, 8.881], [4.268, 3.929, 1.889], [8.196, 6.146, 5.592], [1.536, 0.715, 2.821], [4.868, 4.715, 7.349], [5.771, 6.97, 0.814], [6.721, 4.195, 2.186], [3.357, 9.01, 9.887], [0.938, 1.013, 7.618], [6.197, 4.419, 10.241], [1.815, 6.65, 8.444], [4.257, 8.938, 2.021], [4.184, 7.103, 8.561], [3.621, 7.026, 4.177], [1.758, 5.829, 2.548], [5.647, 1.985, 3.152], [0.99, 9.032, 8.723], [6.482, 7.754, 8.801], [3.482, 0.926, 8.332], [4.018, 4.027, 4.849], [6.529, 8.414, 3.725], [1.469, 0.54, 10.424], [9.373, 4.438, 3.457], [1.186, 3.502, 5.15], [3.237, 6.638, 0.912], [8.739, 7.908, 8.266], [10.046, 2.232, 1.205], [7.356, 2.02, 0.908], [4.633, 1.068, 1.176], [7.69, 8.581, 6.095], [0.854, 4.746, 0.097], [7.954, 6.561, 2.581], [2.935, 1.464, 5.649], [2.455, 3.488, 7.793], [10.4, 7.57, 10.315], [6.086, 2.269, 7.181], [8.668, 5.339, 0.128], [1.438, 8.785, 1.658], [9.836, 10.094, 1.732], [2.651, 8.924, 6.553], [0.112, 2.529, 9.139], [7.269, 5.286, 7.85], [5.859, 5.592, 4.104]], "Ta": [[2.911, 7.711, 2.435], [7.067, 5.664, 1.032], [2.563, 4.707, 1.01], [9.808, 4.257, 9.569], [0.679, 4.593, 3.692], [5.613, 2.714, 0.886], [7.674, 9.206, 9.482], [9.275, 1.394, 8.18], [5.928, 9.334, 5.457], [0.418, 9.405, 0.077]], "Ti": [[1.776, 7.289, 5.513], [2.752, 3.212, 5.98], [7.855, 1.969, 5.127], [7.803, 5.329, 4.145], [2.134, 1.861, 8.992], [2.747, 8.302, 8.368], [4.949, 8.053, 10.041], [3.356, 5.328, 8.215], [7.296, 6.966, 7.222], [7.909, 8.563, 2.659], [5.288, 0.011, 2.527], [8.657, 1.187, 1.892], [5.389, 3.684, 3.621], [4.589, 6.001, 5.38], [9.474, 9.062, 5.872], [6.347, 3.78, 8.36], [1.889, 0.16, 6.34], [0.555, 9.764, 3.271], [1.295, 1.832, 1.399], [0.018, 7.25, 8.518], [5.508, 0.897, 8.238]]}}, "run_times": ["melt and quench on the learned potential PET-MAD-S 1.6 (with VASP's single points, to correct its pressure), 6 runs (98 to 101 atoms): 7,466 to 9,910 s each on 4 vCPUs (AMD EPYC).", "r²SCAN+rVV10 relaxation in VASP, 6 runs (98 to 101 atoms): 348 to 2,146 s each on 16 vCPUs (AMD EPYC, Intel Xeon).", "r²SCAN response to a field in VASP, 4 runs (98 to 101 atoms): 1,794 to 2,245 s each on 16 vCPUs (AMD EPYC, Intel Xeon).", "r²SCAN+rVV10 force constants in VASP, 4 runs (98 to 101 atoms): 649 to 1,600 s each on 16 vCPUs (AMD EPYC, Intel Xeon).", "r²SCAN+rVV10 elastic constants in VASP, 6 runs (98 to 101 atoms): 1,229 to 3,442 s each on 16 vCPUs (AMD EPYC, Intel Xeon).", "HSE06 levels in VASP, 4 runs (98 to 101 atoms): 286 to 361 s each on 16 vCPUs (AMD EPYC).", "r²SCAN optical spectrum in VASP, 4 runs (98 to 101 atoms): 700 to 1,177 s each on 16 vCPUs (AMD EPYC)."]}